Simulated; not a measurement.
{"formula": "Ti8GeSi7", "space_group": "P-1", "property": "lattice thermal conductivity", "of": {"temperature_K": 600}, "method": {"name": "the phonons' Boltzmann equation with three-phonon, four-phonon and isotope scattering but none by electrons, and wave-like tunnelling between branches, on forces from r²SCAN", "program": "The DFT code, phono3py 4.13 and FourPhonon 1.3, with our own scripts for the force constants", "known_error": "In our test on six metals, against the lattice's part in published calculations that have the electrons' scattering, three came within 15% and three were about 2 to 4 times too high, and four carbides and nitrides that we checked for their high values were 4 to 9 times too high."}, "notes": ["The conductivity is the ordered model's. Scattering by disorder is left out, so the disordered alloy's may be several times lower, above all where it mixes unlike masses.", "The conductivity is a mean over directions, for the perfect lattice as it is at 0 K, whether or not that survives to this temperature.", "The force constants were fitted to the forces in 142 randomly displaced supercells, without the long-range forces of Born charges, which need a gap.", "In r²SCAN the crystal has no gap, or one of under 0.1 eV. Heat that electrons carry, which is most of a good metal's, is left out, and so is their scattering of phonons. In our test, InAs, InSb and black phosphorus, whose calculated gaps are under 0.1 eV, came within 13% of their measured conductivities. Cu, TiC and θ-TaN came within 15% of the lattice's part in published calculations that have that scattering, but W was 4 times as high. Al was about 2 to 3.5 times as high as published even without it. TiN, HfN, TaC and NbC, which were checked for their high values, were 4 to 9 times as high as published lattice parts.", "The strongest bonds set the cubic forces' share, which says little of a loosely held atom.", "The carriers' medians are weighted by the heat that each mode carries, and that of the free path needn't be the product of the other two. These medians follow whichever modes still carry the heat, so more scattering can raise them.", "Branches are counted from the lowest at each wavevector.", "The phonons' mesh has 125 wavevectors, and a listed mode's share of the heat is that of all its equivalent wavevectors together. The modes nearest Γ also stand for the longer waves that the mesh misses, so their shares, and those of the lowest frequencies, depend on the mesh.", "Tunnelling between branches is in the conductivity, and is left out of the shares of the heat and of the medians.", "The grains' walls are taken to scatter every phonon. The values by axis within one grain have the bulk crystal's tunnelling.", "This cell is nearly made up of copies of a smaller one, whose branches it folds together, so tunnelling's share isn't settled. In our test, on structures that a learned potential relaxed and with its forces, practically pure MgO, Si and AlN in cells of 16 to 64 atoms got 11 to 25% less conductivity than in their own cells, and up to 22% of it counted as tunnelling, against under 1%.", "An element's sites are numbered in the order in which the structure lists them.", "The heat capacity and the diffusivity too are the vibrations' alone.", "The supercells' electrons are smeared by 0.2 eV, which weakens any anomaly that comes from the Fermi surface.", "Wavevectors q are in the reciprocal axes of the conventional cell."], "values": {"conductivity_W_per_m_K": 7.9, "conductivity_by_axis_W_per_m_K": {"a": 7.8, "b": 7.5, "c": 8.1}, "principal_conductivities_W_per_m_K": [7.5, 7.8, 8.4], "isotopically_pure_conductivity_W_per_m_K": 8.1, "conductivity_in_100_nm_grains_W_per_m_K": 5.6, "conductivity_by_axis_within_one_100_nm_grain_W_per_m_K": {"a": 5.4, "b": 5.2, "c": 5.8}, "frequency_below_which_heat_is_carried_in_100_nm_grains_cm-1": {"50%": 111, "90%": 229}, "percent_of_heat_by_the_lowest_three_branches_in_100_nm_grains": 63, "lattice_thermal_diffusivity_mm2_per_s": 3.0, "isochoric_heat_capacity_MJ_per_m3_K": 2.67, "heat_carriers": {"median_free_path_nm": 36, "median_speed_km_per_s": 4.2, "median_lifetime_ps": 7.5, "percent_of_heat_capacity_that_carries_half_the_heat": 0.9}, "frequency_below_which_heat_is_carried_cm-1": {"50%": 88, "90%": 204}, "percent_of_heat_by_frequency_cm-1": {"0 to 50": 13, "50 to 75": 17, "75 to 100": 26, "100 to 125": 15, "125 to 150": 10, "150 to 175": 5, "175 to 200": 3, "200 to 225": 3, "225 to 250": 3, "over 250": 4}, "percent_of_heat_by_branch": {"1": 25, "2": 19, "3": 29, "4": 3, "5": 3, "6": 1, "7 to 96": 20}, "modes_that_carry_the_most_heat": [{"branch": 3, "at": "q = (1/5, −1/5, 0)", "equivalent_wavevectors": 2, "frequency_cm-1": 71, "speed_km_per_s": 6.6, "lifetime_ps": 18, "percent_of_heat": 2.8}, {"branch": 3, "at": "q = (0, 0, 1/5)", "equivalent_wavevectors": 2, "frequency_cm-1": 70, "speed_km_per_s": 7.5, "lifetime_ps": 15, "percent_of_heat": 2.8}, {"branch": 3, "at": "q = (1/5, 0, −1/5)", "equivalent_wavevectors": 2, "frequency_cm-1": 76, "speed_km_per_s": 7.7, "lifetime_ps": 14, "percent_of_heat": 2.8}, {"branch": 3, "at": "q = (1/5, 0, 0)", "equivalent_wavevectors": 2, "frequency_cm-1": 76, "speed_km_per_s": 7.7, "lifetime_ps": 13, "percent_of_heat": 2.6}, {"branch": 3, "at": "q = (0, 1/5, 0)", "equivalent_wavevectors": 2, "frequency_cm-1": 76, "speed_km_per_s": 7.6, "lifetime_ps": 13, "percent_of_heat": 2.6}, {"branch": 3, "at": "q = (0, 1/5, −1/5)", "equivalent_wavevectors": 2, "frequency_cm-1": 76, "speed_km_per_s": 7.6, "lifetime_ps": 13, "percent_of_heat": 2.6}, {"branch": 1, "at": "q = (0, 1/5, 0)", "equivalent_wavevectors": 2, "frequency_cm-1": 40, "speed_km_per_s": 4.2, "lifetime_ps": 28, "percent_of_heat": 1.7}, {"branch": 1, "at": "q = (0, 1/5, −1/5)", "equivalent_wavevectors": 2, "frequency_cm-1": 40, "speed_km_per_s": 4.2, "lifetime_ps": 27, "percent_of_heat": 1.6}], "heat_capacity_weighted_anharmonic_linewidth_percent_of_frequency": 0.95, "cubic_forces_at_classical_thermal_displacements_percent_of_harmonic": 18, "four_phonon_percent_of_heat_carrying_phonons_scattering": 3, "tunnelling_percent_of_conductivity": null}, "structure": {"cell": {"a": 8.227, "b": 8.233, "c": 8.837, "alpha": 110.16, "beta": 110.12, "gamma": 105.11}, "sites": [["Ti", "2i", 0.0361, 0.2114, 0.3754], ["Ti", "2i", 0.0871, 0.405, 0.1279], ["Ti", "2i", 0.1625, 0.8411, 0.3771], ["Ti", "2i", 0.2143, 0.0393, 0.1246], ["Ti", "2i", 0.2862, 0.4585, 0.872], ["Ti", "2i", 0.3359, 0.6592, 0.6243], ["Ti", "2i", 0.4129, 0.0894, 0.8751], ["Ti", "2i", 0.4608, 0.2888, 0.6227], ["Ge", "2i", 0.2594, 0.7118, 0.1248], ["Si", "2i", 0.0121, 0.4679, 0.625], ["Si", "2i", 0.0934, 0.1368, 0.8748], ["Si", "2i", 0.1565, 0.112, 0.625], ["Si", "2i", 0.2382, 0.7831, 0.8725], ["Si", "2i", 0.344, 0.3869, 0.3751], ["Si", "2i", 0.4068, 0.3622, 0.1249], ["Si", "2i", 0.49, 0.0353, 0.3773]], "relaxed_in": "r²SCAN", "starting_structure": "an ordered model of a disordered alloy, made by putting other elements into a structure from the Materials Project or the Crystallography Open Database and relaxing it with the learned potential PET-OMat"}, "ground_state": {"method": "r²SCAN", "program": "dft", "energy_above_hull_meV_per_atom": 8, "magnetic_order": "none"}, "notes_on_the_results": {"notes": ["The direction of the lowest principal value lies 9° from b.", "The conductivity would be 3% higher without four-phonon scattering, and unchanged in the relaxation-time approximation.", "Our own correction for the longest sound waves, which phono3py's mesh samples poorly, gives 16% of the conductivity.", "Tunnelling isn't calculated again for the mean values without four-phonon scattering, with one isotope of each element and in grains, but is held at 0.64 W/(m K).", "By the fitted force constants, the lowest optical mode at Γ is 139 cm⁻¹, with 59% of its kinetic energy on Ge and 36% on Ti (11% on Ti8); and the lowest mode of the waves that double the cell, at q = (0, 1/2, 1/2), is 92 cm⁻¹, with 51% of its kinetic energy on Ti (14% on Ti3 and 13% on Ti5), 26% on Ge and 23% on Si.", "A separate calculation of its harmonic spectrum, by frozen waves, found no imaginary mode at its own wavevectors."]}, "run_times": {"this_property": ["Drawing of randomly displaced supercells: 7 s on 4 vCPUs (Intel Xeon).", "r²SCAN single point, 146 runs: from 41 s (96 atoms, 12 k-points) to 3.4 min (160 atoms, 24 k-points) on 16 vCPUs, summing to 4.2 h.", "phono3py and FourPhonon, phonon Boltzmann transport with three-phonon scattering and randomly sampled four-phonon processes, after a fit of force constants to given forces (32 atoms, 125 three-phonon q-points): 27 min on 32 vCPUs (AMD EPYC).", "Together these used 81 vCPU-hours."]}}